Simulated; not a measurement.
{"formula": "YbHCl", "space_group": "P4/nmm", "property": "surface energy and band edges", "of": {"face": "(0 0 1)", "termination": "Cl, with Yb at 1.08 Å beneath it as cut"}, "method": {"name": "r²SCAN on a slab, with HSE06 for the band edges that are marked so", "program": "dft", "known_error": "In our tests on ten faces, ionisation energies were on average 0.4 eV off in HSE06 and 0.8 in r²SCAN, and up to 1.1 and 1.7 too low (MgO), and seven faces' affinities 0.3 and 0.4 eV off on average, and up to 0.9 and 1.2; the surface energy is untested."}, "notes": ["The cut breaks 14.1 Yb–Cl (3.15 Å) bonds per nm², for the two new faces together.", "The slab is bare and stoichiometric. A learned potential (PET-OMat) chose its cut and starting positions, from which r²SCAN relaxed it, with its middle held. A reconstruction may have been missed.", "The remaining notes are on the crystal's structure and ground state.", "r²SCAN binds trivalent Yb too weakly, by about 0.6 eV for each Yb atom beyond its usual error, and divalent YbCl₂ by 0.4, in our tests against measurement.", "r²SCAN puts ytterbium's filled 4f states too high, so the real gap may be much wider than r²SCAN's.", "The ground state's two gaps alone don't show whether spin–orbit coupling has inverted the bands.", "With spin–orbit coupling a gap in r²SCAN is usually too narrow, unless the bands are inverted, so it needn't be nearer the real one than the gap without."], "caution": "Some of these results are doubtful; see the notes after them.", "structure": {"origin_choice": 2, "cell": {"a": 3.76, "c": 6.861}, "sites": [["Yb", "2c", 0.25, 0.25, 0.1918], ["H", "2a", 0.75, 0.25, 0], ["Cl", "2c", 0.25, 0.25, 0.651]], "relaxed_in": "r²SCAN", "starting_structure": "a calculated one from the Materials Project", "slab": {"atoms": 18, "thickness_A": 20.6, "surface_cell": {"a": 3.76, "b": 3.76, "gamma": 90.0}}}, "values": {"surface_energy_J_per_m2": 0.14, "ionisation_energy_eV": 3.14, "electron_affinity_eV": 2.58, "ionisation_energy_hse06_eV": 4.9, "electron_affinity_hse06_eV": 2.33, "gap_at_face_eV": 0.55, "tensile_surface_stress_averaged_over_directions_N_per_m": 1.3, "outer_atoms_move_out_from_slab_middle_A": {"Cl": 0.08}}, "ground_state": {"method": "r²SCAN", "program": "dft", "energy_above_hull_meV_per_atom": 0, "magnetic_order": "none"}, "notes_on_the_results": {"notes": ["The face is weakly bound and r²SCAN lacks long-range dispersion forces, so its surface energy may be too low.", "The values leave out spin–orbit coupling, which takes the crystal's gap from 0.55 to 0.18 eV, and can move both band edges. If it inverts the bands, the real face may have states that cross the gap."]}, "run_times": {"this_property": ["The learned potential PET-OMat, first guess at the structure, which DFT may not use (6 atoms): 8 s on 4 vCPUs (Intel Xeon).", "The learned potential PET-OMat, screening and relaxations of candidate slabs, 2 runs (at most 128 atoms): 82 s (1 face) and 4.0 min (12 faces) on 16 vCPUs (AMD EPYC).", "r²SCAN relaxation in a fixed cell (12 atoms, 36 k-points, cell with vacuum, 5 steps): 16 s on 4 vCPUs (AMD EPYC).", "r²SCAN relaxation in a fixed cell, 3 runs (cell with vacuum): from 9 s (18 atoms, 36 k-points, 2 steps) to 58 s (60 atoms, 12 k-points, 5 steps) on 16 vCPUs (AMD EPYC), summing to 1.9 min.", "r²SCAN single point, 5 runs: from 6 s (6 atoms, 320 k-points) to 18 s (18 atoms, 64 k-points, cell with vacuum) on 4 vCPUs (AMD EPYC), summing to 54 s.", "r²SCAN single point, 3 runs (cell with vacuum): from 16 s (42 atoms, 10 k-points) to 42 s (60 atoms, 24 k-points) on 16 vCPUs (AMD EPYC), summing to 87 s.", "r²SCAN single point with band energies, 2 runs (cell with vacuum): 11 s (18 atoms, 64 k-points, bands at 23 k-points) and 70 s (60 atoms, 24 k-points, bands at 21 k-points) on 16 vCPUs (AMD EPYC).", "r²SCAN single point with band energies, 2 runs (6 atoms, bands at 1 k-point): 5 s (216 k-points) and 6 s (144 k-points) on 4 vCPUs (AMD EPYC).", "HSE06 single point with band energies (6 atoms, 144 k-points, bands at 1 k-point): 16 s on 16 vCPUs (AMD EPYC).", "HSE06 single point, 2 runs (cell with vacuum): 36 s (12 atoms, 25 k-points) and 36 min (42 atoms, 10 k-points) on 16 vCPUs (AMD EPYC).", "Together these used 13 vCPU-hours.", "These runs were for 2 cuts of its faces together."]}}